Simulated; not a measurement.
{"formula": "Mn13Si3", "space_group": "P4mm", "property": "surface energy and work function", "of": {"face": "(1 0 0)", "terminations": ["Mn2Si2, with 4 Mn at 1.31 Å beneath it as cut", "4 Mn, with Mn3Si at 1.34 Å beneath it as cut"]}, "method": {"name": "r²SCAN on a slab", "program": "dft", "known_error": "In our r²SCAN tests on four faces of Fe and Ni, work functions were 0.25 to 1.0 eV too low, and Fe's mean surface energy matched measurement; other magnets' are untested."}, "notes": ["The slab was started in the crystal's magnetic order, and no other was tried at the face.", "The surface stress is rough: in our test on one face of a metal, it went from 0.8 to 1.9 N/m with the mesh and the thickness.", "The moments are sizes, for each element's outermost atoms, however deep those lie. Each is within a sphere whose radius is about 0.4 of its atom's shortest bond, so a change in that bond at the face changes the value by that alone.", "The cut breaks 34.4 Mn–Mn (2.52 to 2.68 Å) and 29.1 Mn–Si (2.57 to 2.65 Å) bonds per nm², for the two new faces together.", "The slab's two sides differ, so its energy and stress are their means, and any pair of numbers is in the order of the terminations.", "The slab is bare and stoichiometric. A learned potential (PET-OMat) chose its cut and starting positions, from which r²SCAN relaxed it, with its middle held. A reconstruction may have been missed, and no other thickness was tried.", "The remaining notes are on the crystal's structure and ground state.", "r²SCAN can give a metal moments that are too large, or that the real one lacks, and can choose the wrong order.", "r²SCAN's large moments on Mn made several metals' volumes over 5% too large in our tests."], "caution": "The crystal's structure or ground state is in some doubt; see the notes after the results.", "structure": {"cell": {"a": 5.304, "c": 7.131}, "sites": [["Mn", "1a", 0, 0, 0], ["Mn", "1a", 0, 0, 0.4734], ["Mn", "1b", 0.5, 0.5, 0.5038], ["Mn", "2c", 0.5, 0, 0.9878], ["Mn", "4d", 0.2473, 0.2473, 0.7359], ["Mn", "4d", 0.2571, 0.2571, 0.2426], ["Si", "1b", 0.5, 0.5, 0.9826], ["Si", "2c", 0.5, 0, 0.4899]], "relaxed_in": "r²SCAN", "starting_structure": "a calculated one, made by putting other elements into a structure from the Materials Project or the Crystallography Open Database and relaxing it with the learned potential PET-OMat", "slab": {"atoms": 64, "thickness_A": 10.6, "surface_cell": {"a": 5.3, "b": 14.26, "gamma": 90.0}}}, "values": {"mean_surface_energy_J_per_m2": 1.8, "work_function_eV": [3.88, 3.93], "mean_tensile_surface_stress_averaged_over_directions_N_per_m": 0.4, "outer_atoms_move_out_from_slab_middle_A": [{"Mn": {"least": 0.19, "greatest": 0.34}, "Si": -0.04}, {"Mn": 0.11}], "moment_within_spheres_of_topmost_atoms_μB": [{"Mn": 4.12}, {"Mn": 3.88}], "their_moment_within_spheres_in_the_crystal_μB": [{"Mn": {"least": 3.15, "greatest": 3.51}}, {"Mn": 2.62}]}, "ground_state": {"method": "r²SCAN", "program": "dft", "energy_above_hull_meV_per_atom": 60, "magnetic_order": "antiferromagnetic", "kind_of_order_is_decided_in_this_method": false}, "notes_on_the_results": {"notes": ["Another cut of this face gives 1.89 J/m², as the mean of its two sides.", "The remaining notes are on the crystal's structure and ground state.", "The crystal's relaxation began in space group Pm-3m with 16 atoms in the primitive cell, and didn't keep that symmetry.", "The magnetic order is undecided, since the lowest states are too close to rank with confidence."]}, "run_times": {"this_property": ["The learned potential PET-OMat, first guess at the structure, which DFT may not use (32 atoms): 8 s on 4 vCPUs (Intel Xeon).", "The learned potential PET-OMat, screening and relaxations of candidate slabs, 3 runs (at most 96 atoms): from 61 s (1 face) to 79 s (5 faces) on 16 vCPUs, summing to 3.4 min.", "r²SCAN relaxation in a fixed cell, 5 runs (spin-polarised, cell with vacuum): from 70 s (32 atoms, 49 k-points, 5 steps) to 5.1 min (96 atoms, 21 k-points, 7 steps) on 16 vCPUs, summing to 15 min.", "r²SCAN relaxation in a fixed cell (32 atoms, 49 k-points, spin-polarised, cell with vacuum, 9 steps): 5.2 min on 4 vCPUs (Intel Xeon 6975P-C).", "r²SCAN single point, 9 runs (spin-polarised): from 89 s (32 atoms, 121 k-points, cell with vacuum) to 9.7 min (96 atoms, 44 k-points, cell with vacuum) on 16 vCPUs, summing to 37 min.", "Together these used 15 vCPU-hours.", "These runs were for 6 cuts of its faces together."]}}